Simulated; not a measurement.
{"formula": "CaMgAl", "space_group": "Amm2", "property": "Bader charges", "method": {"name": "r²SCAN, with Bader's analysis of the density", "program": "our DFT code", "known_error": "In our tests on over 100 crystals, our DFT code's and VASP's mean charges of an element differed by 0.01 e in the median, and by about 0.3 e at most, in perchlorates, where our DFT code's match a calculation with all the electrons."}, "notes": ["Sites are numbered by element in the order of the structure's list, and are given only where an element's atoms differ by 0.05 e or more.", "A Bader charge is not an oxidation state: in a salt it's usually smaller, and in an alloy it also counts how the atoms share the space.", "Our own script averages the atoms' charges, and gives any maximum of the density on a bond between two like atoms of a non-metal or metalloid to those atoms.", "Electrons between the atoms, as in an electride, count as an atom's unless the density has a maximum there."], "structure": {"cell": {"a": 9.568, "b": 5.933, "c": 10.277}, "sites": [["Ca", "4c", 0.1944, 0, 0], ["Ca", "4c", 0.3237, 0, 0.3353], ["Mg", "4c", 0.2613, 0, 0.6633], ["Mg", "4d", 0, 0.2464, 0.2514], ["Al", "2a", 0, 0, 0.4962], ["Al", "2b", 0.5, 0, 0.8401], ["Al", "4e", 0.5, 0.2396, 0.0803]], "relaxed_in": "r²SCAN", "starting_structure": "a calculated one from the Alexandria database"}, "values": {"mean_charges_e": {"Ca": 1.27, "Mg": 0.76, "Al": -1.96}, "charges_of_unlike_sites_e": {"Mg1": 0.98, "Mg2": 0.54, "Al1": -3.73, "Al2": -1.32, "Al3": -1.4}, "mean_basin_volumes_Å3": {"Ca": 16.2, "Mg": 15.2, "Al": 40.7}, "electrons_outside_the_atoms_per_formula_unit": 0.07}, "ground_state": {"method": "r²SCAN", "program": "our DFT code", "energy_above_hull_meV_per_atom": 26, "magnetic_order": "none"}, "notes_on_the_results": {"notes": ["The density has maxima away from the nuclei, whose 0.07 electrons per formula unit belong to no atom."]}, "run_times": {"this_property": ["Our DFT code, r²SCAN single point with Bader charges (12 atoms, 320 k-points): 14 s on 16 vCPUs (AMD EPYC)."]}}